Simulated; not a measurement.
{"formula": "Sc2Mn3Fe", "space_group": "Cmcm", "property": "magnetic moments under pressure", "method": {"name": "r²SCAN, from cells of slightly less and more volume with the shape and atoms relaxed, at 0 K", "program": "dft", "known_error": "In our tests of r²SCAN on three strongly magnetic metals, the net moment's fall with pressure was within 12% of the measured one in two of them, but three times too small in YFe₂, and in 29 crystals whose d ln m/d ln V was 1 or more, another meta-GGA found no magnetic order in half, and typically differed by a factor of two in the rest."}, "notes": ["r²SCAN can give V, Cr or Mn moments that are too large, or that the real metal lacks, and may then make it far too soft. In one test, on ten metals in which a third or more of the atoms were of those elements and had at least 1 μB, three bulk moduli were 24 to 43% below the measured ones, and the rest within 18%.", "The remaining notes are on the crystal's structure and ground state.", "r²SCAN puts the magnetic metals Cr, Fe and Co too low in energy beside many of their compounds, so one that has been made can seem unstable, most of all where that element is among its competing phases.", "A non-collinear magnetic order, of which none was calculated, may be lower.", "r²SCAN can give a metal moments that are too large, or that the real one lacks, and can choose the wrong order.", "r²SCAN's large moments on Mn made several metals' volumes over 5% too large in our tests."], "caution": "The crystal's structure or ground state is in some doubt; see the notes after the results.", "values": {"log_moment_slope_with_log_volume": 1.23, "hydrostatic_bulk_modulus_GPa": 75.5}, "structure": {"cell": {"a": 5.31, "b": 8.63, "c": 8.369}, "sites": [["Sc", "8f", 0, 0.3383, 0.0615], ["Mn", "4c", 0, 0.8407, 0.25], ["Mn", "8g", 0.2484, 0.0957, 0.25], ["Fe", "4a", 0, 0, 0]], "relaxed_in": "r²SCAN", "starting_structure": "a calculated one from the Alexandria database"}, "ground_state": {"method": "r²SCAN", "program": "dft", "energy_above_hull_meV_per_atom": 70, "magnetic_order": "ferrimagnetic", "kind_of_order_is_decided_in_this_method": false}, "notes_on_the_results": {"notes": ["With 2% less and more volume (steps of 0.02 in ln V), and the shape and atoms relaxed, in the same magnetic order, the pressure changes by +1.57 and −1.45 GPa, which is a bulk modulus of 75.5 GPa. Each 1% of volume changes a by 0.31%, b by 0.40% and c by 0.29%.", "The integral of the spin density's size, which is 2.38 μB per atom, changes by −2.50% when squeezed and by +2.41% when stretched, so d ln m/d ln V is 1.23. The net moment changes by −0.022 and +0.028 μB per formula unit.", "The remaining notes are on the crystal's structure and ground state.", "The crystal's relaxation began in space group P6_3/mmc with 12 atoms in the primitive cell, and didn't keep that symmetry.", "The magnetic order is undecided, since the lowest states are too close to rank with confidence."]}, "run_times": {"this_property": ["r²SCAN relaxation in a fixed cell, 6 runs (12 atoms, 500 k-points, spin-polarised): from 36 s (2 steps) to 68 s (4 steps) on 16 vCPUs (AMD EPYC), summing to 5.1 min."]}}